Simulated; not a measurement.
{"formula": "RhIBr2", "space_group": "C2/m", "property": "band gap", "method": {"name": "HSE06, without phonons or spin–orbit coupling, but for the values that name the coupling", "program": "dft", "known_error": "In our tests on 13 compounds of Ru, Rh or Os without moments, to which it gave under 2.3 eV, HSE06's gap was always wider than the measured one, by 0.35 eV on average."}, "notes": ["HSE06's band edges were sought on its k-mesh, at points where the ground state's bands lie at or near their edges, and where its own levels pointed to a narrower gap. So a place that symmetry doesn't fix is usually taken from those bands, and is only rough.", "The change that spin–orbit coupling makes to the gap is from HSE06 made self-consistent with it.", "Coordinates of k are in the reciprocal axes of the conventional cell."], "values": {"band_gap_eV": 2.1, "gap_type": "indirect", "valence_top_at": "zone-boundary point k = (0, 1, 0)", "conduction_bottom_at": "near k = (0.18, 0.54, 0.15)", "least_direct_gap_eV": 2.17, "least_direct_gap_at": "zone-boundary point k = (0, 1, 0)", "band_gap_with_spin_orbit_eV": 2.06, "least_direct_gap_with_spin_orbit_eV": 2.14}, "structure": {"cell": {"a": 6.373, "b": 11.413, "c": 6.432, "beta": 106.52}, "sites": [["Rh", "4g", 0, 0.1693, 0], ["I", "4i", 0.2251, 0, 0.2416], ["Br", "8j", 0.2553, 0.1779, 0.7705]], "relaxed_in": "r²SCAN+rVV10", "starting_structure": "a calculated one from the Open Quantum Materials Database"}, "ground_state": {"method": "r²SCAN+rVV10", "program": "dft", "energy_above_hull_meV_per_atom": 0, "band_gap_eV": 1.15, "band_gap_with_spin_orbit_eV": 1.13, "magnetic_order": "none"}, "run_times": {"this_property": ["HSE06 single point with band energies, 2 runs (8 atoms): 11 s (3×3×3 k-mesh, bands at 2 k-points) and 26 s (80 k-points, bands at 7 k-points) on 16 vCPUs (Intel Xeon).", "HSE06+SOC single point with band energies (8 atoms, 3×3×3 k-mesh, bands at 2 k-points): 1.7 min on 16 vCPUs (Intel Xeon).", "Together these used 38 vCPU-minutes."]}}